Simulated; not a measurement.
{"reaction": "ZrCl3(SMe) → ZrCl3 + SMe", "what": "Loss of SMe from trichloro(methanethiolato)zirconium as a radical, in the gas", "ligands": {"SMe": "methanethiolato"}, "about": "Each species is calculated as one uncharged molecule in vacuum, in its lowest form found, whatever its form in a real solid, liquid or vapour. Molecules are chosen to fill series, and some have never been made.", "series": ["Loss of SMe from MCl3(SMe) as a radical, in the gas", "Loss of X from ZrCl3X as a radical, in the gas", "Loss of SMe from Zr(SMe)Z3 as a radical, in the gas"], "method": {"program": "The DFT code, in Gaussian basis sets, with all electrons and scalar relativity (X2C).", "structures": "Shapes, conformers and spins were searched with the learned potential OrbMol-v2. The lowest few of each spin were then relaxed in PBE0-D3(BJ), which also gave the harmonic vibrations. That used x2c-TZVPPall on C and H, and the energies' basis on other atoms.", "energies": "Single points on those structures, each with a search for lower electronic states, in x2c-TZVPPall (quadruple zeta from K on) with added diffuse functions, and with no counterpoise correction. Open shells are unrestricted, and so is a singlet where that lowers it. Each species has the spin that is lowest in ωB97M-V, which is the main method. ωB97M(2) is a double hybrid. Its second-order term can fail badly for a partly filled d shell, above all in the first row.", "CCSD(T)": "On restricted Hartree–Fock orbitals, in x2c-TZVPPall, plus MP2's change on going to x2c-QZVPPall with added diffuse functions. Hf to Hg instead have cc-pwCVTZ-PP and cc-pwCVQZ-PP, with core potentials. The valence is correlated, with any shells just under it, and the rest is frozen. It isn't extrapolated to a complete basis.", "thermal_terms": "An ideal gas at 1 bar, of rigid rotors with PBE0-D3(BJ)'s unscaled harmonic vibrations. The entropy of modes under about 100 cm⁻¹ is damped by Grimme's formula. Only one conformer counts, so entropies and free energies of floppy molecules are rough. All the methods share these terms, and the spin–orbit shift.", "charges_and_bond_orders": "Intrinsic charges and spin populations come from the DFT code's own form of intrinsic atomic orbitals, and bond orders are Wiberg–Mayer indices in similar orbitals.", "spin_orbit_coupling": "Its shift is that of self-consistent two-component PBE0, in a triple-zeta basis with spin–orbit core potentials on heavy atoms. A light degenerate radical has its first-order lowering instead, and a free F, Cl or Br atom has its hydride's shift plus that lowering (an atom's from the DFT code's built-in PBE atom)."}, "check_against_measurements": "This reaction counts as unchecked, as the check had too few cases like it. On 30 measured transition metals' bond enthalpies (nearly all to F, Cl or methyl, and none of them to Zr or Hf), ωB97M-V is off by a mean of 18 kJ/mol (4.8%), and passes the marks that were set beforehand.", "check_of_the_search": "Of 139 random reactions that were searched again, with 2.5 times the effort and other random starts, 0 of 263 species and 2 of 32 saddles came out over 4 kJ/mol lower. The largest fall in a barrier was 41 kJ/mol (13%). The reaction enthalpies moved by a mean of 0.1 kJ/mol (0.04%). That leaves out 1 whose repeat hadn't ended.", "products_less_reactants": {"enthalpy_at_298_K_kJ_per_mol": {"ωB97M-V": 340.4, "PBE0-D3(BJ)": 342.1, "r²SCAN-D4": 343.7, "ωB97M(2)": 346.4, "CCSD(T)": 345.8}, "agreement": "The 5 values agree on its sign. They span 6 kJ/mol, or 2% of ωB97M-V's.", "its_parts_kJ_per_mol": {"ωB97M-V electronic energy": 351.3, "spin–orbit shift": -2.3, "PBE0-D3(BJ) zero-point energy": -9.7, "heating to 298 K": 1.0}, "PBE0-D3(BJ)_entropy_at_298_K_J_per_mol_K": 159, "ωB97M-V_Gibbs_energy_at_1_bar_kJ_per_mol": {"298 K": 293, "500 K": 259, "700 K": 227}, "D3(BJ)_dispersion's_part_of_PBE0's_value_kJ_per_mol": 15.7}, "the_broken_bond_in_PBE0-D3(BJ)": {"ligand": "SMe", "distances_Å": {"Zr–S": 2.38}, "bond_order": 1.13, "relaxed_force_constant_N_per_m": 228, "ligand's_intrinsic_charge_e": -0.17, "ligand's_Bader_charge_e": -0.45, "electronic_energy_to_part_the_unrelaxed_fragments_kJ_per_mol": 376, "their_relaxation_afterwards_kJ_per_mol": {"the rest": -20, "the ligand": -4}}, "ceilings_on_the_rate": {"method": "A rough ceiling, as no path was searched: the equilibrium constant, times the rate at which the two products would rejoin if every collision of hard spheres 5 Å across did so, and at most kT/h. A barrier to rejoining, a change of spin or the need to line up makes the real rate lower, perhaps by powers of ten. It's the forward rate alone, in the high-pressure limit, so a small molecule at a reactor's pressure can be far slower, and a surface far faster. The rates aren't checked against measurements, and an error of 10 kJ/mol changes one 8-fold at 300 °C. The methods share their entropies, whose error can be tenfold too, and isn't in the spread.", "200 °C": {"log10_of_the_rate_per_s": {"ωB97M-V": -19.3, "PBE0-D3(BJ)": -19.5, "r²SCAN-D4": -19.7, "ωB97M(2)": -20.0, "CCSD(T)": -19.9}, "spread_across_methods_in_powers_of_ten": 0.7, "in_ωB97M-V": {"set_by": "the products' parting", "ΔH_kJ_per_mol": 339, "log10_of_the_prefactor_of_exp(−ΔH/RT)_per_s": 18.1}}, "300 °C": {"log10_of_the_rate_per_s": {"ωB97M-V": -12.8, "PBE0-D3(BJ)": -13.0, "r²SCAN-D4": -13.1, "ωB97M(2)": -13.3, "CCSD(T)": -13.3}, "spread_across_methods_in_powers_of_ten": 0.6, "in_ωB97M-V": {"set_by": "the products' parting", "ΔH_kJ_per_mol": 338, "log10_of_the_prefactor_of_exp(−ΔH/RT)_per_s": 18.0}}, "400 °C": {"log10_of_the_rate_per_s": {"ωB97M-V": -8.2, "PBE0-D3(BJ)": -8.3, "r²SCAN-D4": -8.5, "ωB97M(2)": -8.7, "CCSD(T)": -8.6}, "spread_across_methods_in_powers_of_ten": 0.5, "in_ωB97M-V": {"set_by": "the products' parting", "ΔH_kJ_per_mol": 337, "log10_of_the_prefactor_of_exp(−ΔH/RT)_per_s": 17.9}}}, "species": [{"species": "ZrCl3(SMe)", "name": "trichloro(methanethiolato)zirconium", "formula": "CH3Cl3SZr", "spin": "singlet", "starts_relaxed": {"by the learned potential": 16, "by DFT, until clearly higher": 1}, "in_PBE0-D3(BJ)": {"bonds_to_the_centre": [{"ligand": "Cl", "count": 1, "distances_Å": {"Zr–Cl": 2.319}, "bond_order": 1.08, "relaxed_force_constant_N_per_m": 246, "ligand's_intrinsic_charge_e": -0.31}, {"ligand": "Cl", "count": 2, "distances_Å": {"Zr–Cl": 2.336}, "bond_order": 0.99, "relaxed_force_constant_N_per_m": 229, "ligand's_intrinsic_charge_e": -0.35}, {"ligand": "SMe", "count": 1, "distances_Å": {"Zr–S": 2.38}, "bond_order": 1.13, "relaxed_force_constant_N_per_m": 228, "ligand's_intrinsic_charge_e": -0.17}], "angles_degrees": {"Cl–Zr–Cl": [110, 111], "Cl–Zr–S": [106, 109]}, "centre's_charge_e": {"intrinsic": 1.19, "Bader": 2.29}, "dipole_moment_D": 2.14, "highest_filled_level_eV": -7.84, "orbital_gap_eV": 5.32, "zero_point_energy_kJ_per_mol": 111.7, "entropy_at_298_K_J_per_mol_K": 427, "strongest_harmonic_infrared_bands_[cm⁻¹,km/mol]": [[105, 8], [415, 208], [421, 111], [2992, 13], [3118, 10]], "atoms_Å": "Zr 0.000 0.000 0.000; Cl 2.313 -0.112 0.132; Cl -0.782 2.065 0.763; Cl -0.991 -1.735 1.212; C -2.298 -0.087 -1.809; S -0.546 -0.241 -2.304; H -2.727 0.782 -2.302; H -2.823 -0.996 -2.092; H -2.448 0.048 -0.728"}}, {"species": "ZrCl3", "name": "zirconium trichloride", "formula": "Cl3Zr", "spin": "doublet", "⟨S²⟩_in_ωB97M-V": 0.751, "starts_relaxed": {"by the learned potential": 16, "by DFT, until clearly higher": 5}, "in_PBE0-D3(BJ)": {"bonds_to_the_centre": [{"ligand": "Cl", "count": 3, "distances_Å": {"Zr–Cl": 2.327}, "bond_order": 1.03, "relaxed_force_constant_N_per_m": 235, "ligand's_intrinsic_charge_e": -0.36}], "angles_degrees": {"Cl–Zr–Cl": [120]}, "centre's_charge_e": {"intrinsic": 1.07, "Bader": 1.92}, "centre's_intrinsic_spin_population": 1.05, "dipole_moment_D": 0.0, "highest_filled_level_eV": -6.25, "orbital_gap_eV": 3.61, "zero_point_energy_kJ_per_mol": 8.6, "entropy_at_298_K_J_per_mol_K": 342, "strongest_harmonic_infrared_bands_[cm⁻¹,km/mol]": [[423, 245]], "atoms_Å": "Zr 0.000 0.000 0.000; Cl 0.529 -2.262 0.126; Cl -2.108 0.664 -0.728; Cl 1.581 1.598 0.600"}}, {"species": "SMe", "name": "methanethiyl radical", "formula": "CH3S", "smiles": "C[S]", "spin": "doublet", "⟨S²⟩_in_ωB97M-V": 0.753}], "run_times": ["search over shapes, conformers and spins, with the learned potential OrbMol-v2, 3 runs (4 to 9 atoms): 11 to 36 s each on 4 vCPUs (AMD EPYC, Intel Xeon).", "PBE0-D3(BJ) relaxations and vibrations, in the DFT code, 3 runs (4 to 9 atoms): 32 to 356 s each on 4 vCPUs (AMD EPYC).", "single points in four functionals, with PBE0's charges and bond orders, in the DFT code, 3 runs (4 to 9 atoms): 24 to 115 s each on 4 vCPUs (AMD EPYC).", "PBE0 single points without and with spin–orbit coupling, in the DFT code, 3 runs (4 to 9 atoms): 11 to 27 s each on 4 vCPUs (AMD EPYC).", "CCSD(T) in a triple-zeta basis, and MP2 in a quadruple-zeta one, in the DFT code (9 atoms): 85 s on 16 vCPUs (AMD EPYC).", "CCSD(T) in a triple-zeta basis, and MP2 in a quadruple-zeta one, in the DFT code (4 atoms): 82 s on 8 vCPUs (AMD EPYC).", "CCSD(T) in a triple-zeta basis, and MP2 in a quadruple-zeta one, in the DFT code (5 atoms): 15 s on 4 vCPUs (AMD EPYC).", "PBE0-D3(BJ) single points of the two unrelaxed fragments, in the DFT code (4 atoms): 14 s on 4 vCPUs (AMD EPYC)."]}